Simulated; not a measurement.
{"formula": "Sr2Au15In2", "space_group": "R-3m", "property": "relaxed structure and formation energy", "method": {"name": "r²SCAN", "program": "dft", "known_error": "On alloys and other crystals with few anions or none in our tests, it missed measured formation enthalpies by 0.05 eV per atom and volumes by 1.5% on average. Its competing phases and elements may have used any of our builds. Put on one zero, their energies agreed within 0.13 meV per atom in nine of ten, but about one magnetic run in fifty ended in another state."}, "notes": ["A learned potential took the relaxation's first steps, and DFT finished it. No distortion of lower symmetry was looked for, except any that an order of spins or orbitals brings, so the crystal may be unstable against one.", "The values with spin–orbit coupling rest on a further run, with no atom moved. All the others leave it out.", "The hull is built from a list of measured and predicted phases of these elements, in the same method. Most of those were relaxed by a learned potential and then loosely by DFT, which in a few left the potential's cell as it was.", "In our tests the cohesive energies of 22 transition metals missed by 0.4 eV per atom on average, and a compound carries its elements' errors in proportion.", "The states at the Fermi level are averaged over about 0.1 eV.", "A label such as Au1 counts that element's sites, in the structure's order.", "The formation energy is relative to fcc Sr (ferromagnetic in r²SCAN, unlike the real metal; the moments lower that metal by about 8 meV per Sr atom), fcc Au and tetragonal In.", "Our list of phases has no other structure of this formula, so none was compared."], "values": {"formation_energy_eV_per_atom": -0.333, "energy_above_hull_meV_per_atom": 31, "cohesive_energy_eV_per_atom": 3.48, "band_gap_eV": 0.0, "states_at_fermi_level_per_eV_per_atom": 0.38, "unenhanced_sommerfeld_coefficient_mJ_per_K2_per_mol_of_atoms": 0.89, "density_g_per_cm3": 14.38, "volume_Å3_per_atom": 20.42, "magnetic_order": "none", "formation_energy_with_spin_orbit_eV_per_atom": -0.334, "band_gap_with_spin_orbit_eV": 0.0, "states_at_fermi_level_with_spin_orbit_per_eV_per_atom": 0.38, "dimensions_of_bonding": 3, "is_polar": false, "nearest_neighbours_Å": {"Au–Au": 2.77, "In–In": 2.87, "Sr–Au": 3.34}, "neighbours": {"Sr": "18 Au at 3.34 to 3.82 Å and 1 In at 3.54 Å", "Au1": "8 Au at 2.83 Å, 2 In at 2.96 Å and 2 Sr at 3.82 Å [icosahedron]", "Au2": "8 Au at 2.83 to 3.05 Å, 2 Sr at 3.34 Å and 2 In at 3.37 Å", "Au3": "8 Au at 2.77 to 2.98 Å, 1 In at 3.06 Å and 3 Sr (1 at 3.40, 1 at 3.60 and 1 at 3.75 Å) [icosahedron]", "In": "1 In at 2.87 Å, 12 Au (3 at 2.96, 3 at 3.06 and 6 at 3.37 Å) and 1 Sr at 3.54 Å"}, "lowest_mixture_of_other_formulas": [{"formula": "SrAu5", "space_group": "P6/mmm", "share_of_atoms": 0.632, "formation_energy_eV_per_atom": -0.482, "structure_is_from": "the Materials Project"}, {"formula": "Au10In3", "space_group": "P6_3/m", "share_of_atoms": 0.293, "formation_energy_eV_per_atom": -0.131, "structure_is_from": "the Materials Project"}, {"formula": "AuIn", "space_group": "Cmcm", "share_of_atoms": 0.075, "formation_energy_eV_per_atom": -0.28, "structure_is_from": "our own calculations"}], "energy_above_that_mixture_meV_per_atom": 31}, "structure": {"cell": {"a": 9.706, "c": 14.268}, "sites": [["Sr", "6c", 0, 0, 0.3487], ["Au", "9d", 0.5, 0, 0.5], ["Au", "18f", 0.3145, 0, 0], ["Au", "18h", 0.1637, 0.8363, 0.4881], ["In", "6c", 0, 0, 0.1006]], "relaxed_in": "r²SCAN", "before_relaxation": {"source": "a calculated one from the Alexandria database", "space_group": "R-3m", "cell": {"a": 9.81, "c": 14.414}, "sites": [["Sr", "6c", 0, 0, 0.3493], ["Au", "9d", 0.5, 0, 0.5], ["Au", "18f", 0.3132, 0, 0], ["Au", "18h", 0.1629, 0.8371, 0.4876], ["In", "6c", 0, 0, 0.102]]}}, "notes_on_the_results": {"notes": ["The relaxed crystal is itself among the listed phases, one from Alexandria.", "No lower state came from starting with parallel spins."]}, "run_times": {"relaxation_and_ground_state": ["The learned potential PET-MAD, first guess at the structure, which DFT may not use (19 atoms): 7 s on 4 vCPUs (AMD EPYC).", "r²SCAN single point, 2 runs (19 atoms): 21 s (108 k-points, light settings) and 39 s (3×3×3 k-mesh, spin-polarised) on 4 vCPUs (Intel Xeon).", "r²SCAN single point, 3 runs (19 atoms): from 9 s (108 k-points, spin-polarised, light settings) to 30 s (256 k-points) on 16 vCPUs (Intel Xeon), summing to 52 s.", "r²SCAN relaxation (19 atoms, 108 k-points, 4 steps): 10 s on 16 vCPUs (Intel Xeon).", "r²SCAN single point with band energies (19 atoms, 112 k-points, bands at 101 k-points): 38 s on 16 vCPUs (Intel Xeon).", "r²SCAN single point with density of states (19 atoms, 50 k-points, 400-point k-mesh for the density of states): 26 s on 16 vCPUs (Intel Xeon).", "r²SCAN+SOC single point with density of states (19 atoms, 50 k-points, 400-point k-mesh for the density of states): 40 s on 16 vCPUs (Intel Xeon).", "Together these used 49 vCPU-minutes."]}}